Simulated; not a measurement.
{"formula": "WMoTe3Se", "space_group": "P-6m2", "property": "relaxed structure and formation energy", "method": {"name": "r²SCAN+rVV10", "program": "our DFT code", "known_error": "On layered crystals in our tests, it missed measured formation enthalpies by 0.08 eV per atom and volumes by 1.9% on average. Its competing phases and elements may have used any of our builds. Put on one zero, their energies agreed within 0.13 meV per atom in nine of ten, but about one magnetic run in fifty ended in another state."}, "notes": ["A learned potential took the relaxation's first steps, and DFT finished it. No distortion of lower symmetry was looked for, except any that an order of spins or orbitals brings, so the crystal may be unstable against one.", "The hull is built from a list of measured and predicted phases of these elements, in the same method. Most of those were relaxed by a learned potential and then loosely by DFT, which in a few left the potential's cell as it was.", "In our tests the cohesive energies of 22 transition metals missed by 0.4 eV per atom on average, and a compound carries its elements' errors in proportion.", "A label such as Mo1 counts that element's sites, in the structure's order.", "The formation energy is relative to bcc W, bcc Mo, trigonal Te and trigonal Se.", "With spin–orbit coupling a gap in r²SCAN+rVV10 is usually too narrow, so it needn't be nearer the real one than the gap without."], "caution": "Some of these results are doubtful; see the notes after them.", "structure": {"cell": {"a": 3.478, "c": 27.853}, "sites": [["W", "2g", 0, 0, 0.2429], ["Mo", "1c", "1/3", "2/3", 0], ["Mo", "1d", "1/3", "2/3", 0.5], ["Te", "2g", 0, 0, 0.4347], ["Te", "2h", "1/3", "2/3", 0.1774], ["Te", "2h", "1/3", "2/3", 0.3083], ["Se", "2g", 0, 0, 0.0576]], "relaxed_in": "r²SCAN+rVV10", "before_relaxation": {"source": "a calculated one from the Alexandria database", "space_group": "P-6m2", "cell": {"a": 3.496, "c": 29.324}, "sites": [["W", "2g", 0, 0, 0.2446], ["Mo", "1c", "1/3", "2/3", 0], ["Mo", "1d", "1/3", "2/3", 0.5], ["Te", "2g", 0, 0, 0.4375], ["Te", "2h", "1/3", "2/3", 0.1818], ["Te", "2h", "1/3", "2/3", 0.3074], ["Se", "2g", 0, 0, 0.0552]]}}, "values": {"formation_energy_eV_per_atom": -0.284, "energy_above_hull_meV_per_atom": 51, "cohesive_energy_eV_per_atom": 4.39, "band_gap_eV": 0.19, "gap_is_direct": true, "least_direct_gap_eV": 0.19, "density_g_per_cm3": 8.44, "volume_Å3_per_atom": 24.32, "magnetic_order": "none", "formation_energy_with_spin_orbit_eV_per_atom": -0.266, "band_gap_with_spin_orbit_eV": 0.0, "states_at_fermi_level_with_spin_orbit_per_eV_per_atom": 0.014, "dimensions_of_bonding": 2, "is_polar": false, "nearest_neighbours_Å": {"Mo–Se": 2.57, "Mo–Te": 2.71, "W–Te": 2.71}, "neighbours": {"W": "6 Te at 2.71 Å and 6 W at 3.48 Å [WTe₆ trigonal prism]", "Mo1": "6 Se at 2.57 Å [MoSe₆ trigonal prism]", "Mo2": "6 Te at 2.71 Å [MoTe₆ trigonal prism]", "Te1": "3 Mo at 2.71 Å", "Te2 and Te3": "3 W at 2.71 Å", "Se": "3 Mo at 2.57 Å"}, "shortest_distances_of_other_pairs_Å": {"Mo–Mo": 3.48}, "lowest_mixture_of_other_formulas": [{"formula": "MoTe2", "space_group": "P6_3/mmc", "share_of_atoms": 0.5, "formation_energy_eV_per_atom": -0.306, "structure_is_from": "the Materials Project"}, {"formula": "WSe2", "space_group": "P6_3/mmc", "share_of_atoms": 0.25, "formation_energy_eV_per_atom": -0.614, "structure_is_from": "the Materials Project"}, {"formula": "WTe2", "space_group": "Pmn2_1", "share_of_atoms": 0.25, "formation_energy_eV_per_atom": -0.115, "structure_is_from": "the Materials Project"}], "energy_above_that_mixture_meV_per_atom": 51}, "notes_on_the_results": {"notes": ["The values with spin–orbit coupling rest on a further run, with no atom moved. All the others leave it out. In our tests on six compounds, our DFT code and VASP differed by 0.01 eV per atom on average in the coupling's effect on the formation energy. The states at the Fermi level that it has with the coupling are averaged over about 0.1 eV, and the mesh of k-points doesn't resolve so few.", "With a gap as narrow as this crystal's, r²SCAN+rVV10 can put the wrong valley lowest, as it does in Ge.", "Through its 6 Te, W shares edges with 6 W. Through its 6 Se, Mo1 shares edges with 6 Mo. Through its 6 Te, Mo2 shares edges with 6 Mo.", "The strongest bonds, judged by their lengths, form layers, and the shortest contact between those is Te–Se at 3.89 Å.", "Another structure of this formula, one from the Materials Project in space group P3m1, lies 3 meV per atom above the crystal, which counts as a tie, and has nearly the same volume.", "No lower state came from starting with parallel or opposed spins.", "The band gap is direct, at K.", "With spin–orbit coupling any gap is at most 0.02 eV.", "In r²SCAN+rVV10, a gap as narrow as this crystal's is often half the real one, or less."]}, "run_times": {"relaxation_and_ground_state": ["The learned potential PET-MAD, first guess at the structure, which DFT may not use (12 atoms): 18 s on 4 vCPUs (AMD EPYC).", "Our DFT code, r²SCAN+rVV10 single point, 9 runs (12 atoms): from 7 s (49 k-points, light settings) to 27 s (49 k-points, spin-polarised, light settings) on 4 vCPUs, summing to 2.0 min.", "Our DFT code, r²SCAN+rVV10 single point, 3 runs (24 atoms, spin-polarised, light settings): from 15 s (24 k-points) to 29 s (48 k-points) on 16 vCPUs, summing to 64 s.", "Our DFT code, r²SCAN+rVV10 relaxation (12 atoms, 64 k-points, 7 steps): 18 s on 4 vCPUs (AMD EPYC).", "Our DFT code, r²SCAN+rVV10 relaxation, 2 runs (12 atoms): 10 s (242 k-points, 2 steps) and 19 s (162 k-points, 4 steps) on 16 vCPUs (Intel Xeon).", "Our DFT code, r²SCAN+rVV10 single point with band energies (12 atoms, 162 k-points, bands at 62 k-points): 18 s on 16 vCPUs (Intel Xeon).", "Our DFT code, r²SCAN+rVV10 single point with band energies (12 atoms, 162 k-points, bands at 4 k-points): 15 s on 4 vCPUs (AMD EPYC).", "Our DFT code, r²SCAN+rVV10+SOC single point with band energies (12 atoms, 49 k-points, bands at 8 k-points): 27 s on 16 vCPUs (Intel Xeon).", "Our DFT code, r²SCAN+rVV10+SOC single point with density of states (12 atoms, 162 k-points, 1,296-point k-mesh for the density of states): 3.3 min on 16 vCPUs (AMD EPYC).", "Together these used 1.7 vCPU-hours."]}}